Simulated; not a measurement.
{"step": "Rh(PF3)2* → Rh(PF3)* + PF3*", "face": "RhAl(110)", "about": "Part of a network of reactions for the thermal atomic layer deposition of RhAl on itself. The slab was cut from the crystal at rev-vdW-DF2's lattice (a = 2.990 Å), and is 6.4 Å thick, with its lowest 50% of atoms held and Al and Rh outermost. In rev-vdW-DF2 it had the lowest surface energy of 8 endings of 5 low-index faces that aren't polar, each in its smallest cell, at chemical potentials midway between those of the film's equilibria with its two neighbouring solids. In rev-vdW-DF2's tests of this slab with Cl, CO and an adatom, a finer k-mesh than the energies' moved an energy of adsorption by up to 0.04 eV (2.3%), a wider cell (where the site was the same) by 0.009 eV (0.5%), and more held layers by 0.06 eV (3.7%), where the percentages are of those energies' mean size.", "method": "Plane-wave PAW DFT in our DFT code. rev-vdW-DF2 made the structures and vibrations, from starts that learned potentials proposed, and r²SCAN+rVV10, optB88-vdW and RPBE are single points on those structures. optB88-vdW is close kin to rev-vdW-DF2, so their agreement shows little, and RPBE has no dispersion, so it binds large fragments too weakly. A star marks what is adsorbed. Each fragment is alone in its cell on a clean face, where a film that grows is crowded and rough. Energies are electronic, with no zero-point energy unless they say so. The slab is Al32Rh32, with its lowest 32 atoms held, in a cell of 1.01 nm² by 22.5 Å, with a dipole correction. Its k-mesh is 2×2 shifted for structures and 3×3 for energies, which are extrapolated from a Gaussian smearing of 0.2 eV. Each energy had a search for lower electronic states. rev-vdW-DF2's also tested for a magnet, and the other methods have spin only where it found one. Wavenumbers are with the slab held still, so by the reduced mass the stretch of a bond to one of its atoms is too low, by up to about half where that atom is much the lighter. Reactants and products are each at their lowest found, and apart, from runs that aren't among those timed here. Atoms count as bonded within 1.22 times the sum of their covalent radii plus 0.1 Å, and hollows of different stacking aren't told apart.", "search": "The learned potential PET-MAD began 18 scans and 40 guesses with the bonds half made, and refined the lowest, which it also tried at 24 other places. Another learned potential climbed from 32 copies of the lowest tops. DFT tried 4 of the lowest paths, and a lower one may exist. Moves between sites and conformers are taken to be faster than the step. One calculator jumped between all these structures, which is the likely cause of any warning on its trajectory's energy.", "known_errors": ["Against 15 barriers of small molecules on Ru, Rh, Ir and NiAl, derived from measurements (three are those of functionals that match molecular beams, one of them RPBE), the mean absolute error was 0.41 eV (46% of the mean size) in rev-vdW-DF2, 0.50 (55%) in r²SCAN+rVV10, 0.35 (39%) in optB88-vdW and 0.16 (18%) in RPBE. On average rev-vdW-DF2 put the 7 from the gas 0.56 eV (77%) too low, the 5 splittings on the surface 0.29 eV (31%) too low and the 3 recombinations 0.28 eV (22%) too high. In rev-vdW-DF2, 29 differences between them of over 0.2 eV (0.87 on average) were 58% off, and 86% had the right sign. So rev-vdW-DF2 missed our pass mark (0.2 eV and 25%, with differences under 50% off and 85% right in sign). RPBE met it. Trends between faces are barely tested. No measured case had a halogen, a precursor or a large ligand, or was on Mo or a silicide.", "In all 26 whole reactions that were checked against tabulated enthalpies (of metal halides, carbonyls and RuO₄), all four methods put the way from the gaseous precursor to the film too far uphill, by a mean 1.6 to 1.9 eV a molecule (47% to 57% of the mean size). Their spread doesn't show this error, and how it's shared among the steps is unknown.", "A random 162 steps were searched again on PET-MAD alone, about three times as hard and from another seed. In rev-vdW-DF2 its top was over 0.1 eV lower (about 14% of a typical barrier) in 24, and that much higher in 11. Only 10 of the lower ones were converged saddles that lead to the products, and those were at most 0.5 eV lower.", "As a test of the program alone, VASP made r²SCAN+rVV10 single points on the same structures for 1099 steps of smaller fragments without spin. Its barriers differed from our DFT code's by a mean 0.004 eV (0.6% of their mean size), and by at most 0.03."], "outcome": "The top is a saddle that was converged on DFT's forces, with a negative curvature along its mode. DFT relaxations from its two sides gave the structures before and after it. Those could stop at 0.05 eV/Å, so either may be a shelf and no true minimum.", "top_above_the_reactants_eV": {"rev-vdW-DF2": 0.62, "r²SCAN+rVV10": 0.59, "optB88-vdW": 0.68, "RPBE": 0.83, "range": "0.24 eV, 35% of their mean size (0.09 eV without RPBE)"}, "reaction_energy_eV": {"rev-vdW-DF2": 0.05, "r²SCAN+rVV10": -0.02, "optB88-vdW": 0.08, "RPBE": -0.01, "range": "0.10 eV, of values near zero (0.10 eV without RPBE)", "signs": "too near zero to tell"}, "rates": {"about": "By transition-state theory, at kT/h over the highest in free energy of the top and the two sides, with no tunnelling, diffusion or count of equivalent paths. Where two fragments meet, a constant is per site, and is to be multiplied by both coverages. The adsorbate's atoms vibrate harmonically on a rigid slab, with imaginary modes and those under 50 cm⁻¹ raised to that, which understates the entropy of what is loosely bound.", "°C": [200, 300, 400], "forward": {"rev-vdW-DF2_zero_point_change_to_the_top_eV": -0.03, "rev-vdW-DF2_prefactor_over_the_top_at_300_°C_per_s": "1.8e+12", "log10_rate_constant_per_s": {"rev-vdW-DF2": [6.0, 7.1, 7.9], "r²SCAN+rVV10": [6.3, 7.3, 8.1], "optB88-vdW": [5.3, 6.6, 7.4], "RPBE": [3.8, 5.3, 6.3], "range": [2.5, 2.0, 1.8], "range_without_RPBE": [1.0, 0.7, 0.7]}}, "backward": {"rev-vdW-DF2_zero_point_change_to_the_top_eV": -0.03, "rev-vdW-DF2_prefactor_over_the_top_at_300_°C_per_s": "1.4e+12", "log10_rate_constant_per_s": {"rev-vdW-DF2": [6.3, 7.4, 8.1], "r²SCAN+rVV10": [5.9, 7.0, 7.8], "optB88-vdW": [6.1, 7.1, 7.9], "RPBE": [3.5, 5.1, 6.1], "range": [2.8, 2.3, 2.0], "range_without_RPBE": [0.4, 0.4, 0.3]}}}, "in_rev-vdW-DF2": {"apart": {"Rh(PF3)2*": "Rh to 2 Al and 2 Rh", "Rh(PF3)*": "Rh to 2 Al and 2 Rh", "PF3*": "P to 1 Rh"}, "along_the_path": {"before": {"eV_against_the_top_on_the_structures_mesh": -0.41, "parting_Rh1–P7_Å": 2.65, "bonded": "Rh to 2 Al and 2 Rh; P to 1 Rh"}, "top": {"eV_against_the_top_on_the_structures_mesh": 0.0, "parting_Rh1–P7_Å": 2.85, "bonded": "Rh to 2 Al and 2 Rh; P to 1 Al and 2 Rh"}, "after": {"eV_against_the_top_on_the_structures_mesh": -0.57, "parting_Rh1–P7_Å": 3.6, "bonded": "Rh to 2 Al and 2 Rh; P to 1 Rh"}}, "at_the_top": {"bonds_to_the_slab_Å": {"Rh1–Al(s)": [2.38, 2.39], "Rh1–Rh(s)": [2.81, 2.83], "P7–Rh(s)": [2.32, 2.64], "P7–Al(s)": [2.98]}, "own_bonds_Å": {"Rh1–P3": 2.18, "F2–P3": 1.59, "P3–F4": 1.58, "P3–F5": 1.59, "Rh1–F6": 2.38, "Rh1–P7": 2.85, "F6–P7": 1.67, "P7–F8": 1.6, "P7–F9": 1.61}, "bader_charge_e": -1.09, "bader_charges_e": {"Rh1": -0.81, "F2": -0.78, "P3": 2.39, "F4": -0.81, "F5": -0.81, "F6": -0.77, "P7": 2.1, "F8": -0.79, "F9": -0.81}, "work_function_eV": {"clean": 5.05, "with_it": 5.51}, "d_band_centre_of_the_bonded_atoms_when_clean_eV": -1.61, "largest_move_of_a_slab_atom_Å": 0.18, "wavenumbers_cm-1": "70i 29 43 44 47 83 97 119 128 147 165 176 199 216 258 312 330 348 353 469 488 594 718 746 790 802 808", "structure_Å": "Rh1 0.00 0.00 1.71; F2 -1.11 0.94 4.50; P3 -1.42 1.08 2.95; F4 -2.96 0.72 3.04; F5 -1.56 2.66 2.95; F6 1.87 -0.72 2.98; P7 2.83 0.18 1.95; F8 2.73 1.43 2.94; F9 4.16 -0.48 2.60; Al(s) -0.89 -1.34 -0.06; Al(s) 0.83 1.32 -0.10; Rh(s) -1.77 1.20 -0.15; Rh(s) 1.82 -1.21 -0.06; Al(s) 4.40 -1.35 -0.08; Rh(s) 3.44 1.13 -0.08"}}, "run_times": ["a search for a fragment's poses with the learned potential PET-MAD (73 atoms): 731 s on 16 vCPUs (Intel Xeon).", "a search for a step's saddles with the learned potential PET-MAD (73 atoms): 777 s on 16 vCPUs (AMD EPYC).", "rev-vdW-DF2 search for a saddle and its ends in our DFT code, with the learned potential PET-MAD choosing the steps, 2 runs (73 atoms): 322 to 3,737 s each on 16 vCPUs (AMD EPYC, Intel Xeon).", "rev-vdW-DF2 relaxation of a slab in our DFT code (64 atoms): 21 s on 16 vCPUs (AMD EPYC).", "rev-vdW-DF2 single point on a slab in our DFT code, with a search for lower electronic states, 3 runs (64 to 73 atoms): 12 to 144 s each on 16 vCPUs (AMD EPYC).", "r²SCAN+rVV10 single point on a slab in our DFT code, with a search for lower electronic states, 2 runs (64 to 73 atoms): 55 to 102 s each on 16 vCPUs (AMD EPYC).", "optB88-vdW single point on a slab in our DFT code, with a search for lower electronic states, 2 runs (64 to 73 atoms): 19 to 90 s each on 16 vCPUs (AMD EPYC, Intel Xeon).", "RPBE single point on a slab in our DFT code, with a search for lower electronic states, 2 runs (64 to 73 atoms): 16 to 119 s each on 16 vCPUs (AMD EPYC, Intel Xeon).", "searches for saddles and their ends with a learned potential, and not DFT (73 atoms): 28 s on one shared H100.", "rev-vdW-DF2 force constants of an adsorbate by finite differences in our DFT code, 2 runs (73 atoms): 184 to 1,550 s each on 16 vCPUs (AMD EPYC, Intel Xeon)."]}